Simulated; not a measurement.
{"formula": "Ba2CuSi2O7", "space_group": "P-42_1m", "property": "lattice thermal conductivity", "of": {"temperature_K": 300}, "method": {"name": "the phonons' Boltzmann equation with three-phonon, four-phonon and isotope scattering but none by spins, and wave-like tunnelling between branches, on forces from r²SCAN", "program": "The DFT code, phono3py 4.13 and FourPhonon 1.3, with our own scripts for the force constants", "known_error": "In our test of r²SCAN near 300 K on 7 crystals with such strongly damped phonons, it was typically a factor of 1.4 from the measured value, and mostly too low. None of those was a metal or a magnet, or held hydrogen."}, "notes": ["The conductivity is a mean over directions, for the perfect lattice as it is at 0 K, whether or not that survives to this temperature.", "The force constants were fitted to the forces in 58 randomly displaced supercells, with Born charges found by perturbation theory with PBEsol+U, on the crystal as relaxed in that, with a U of 7 eV on Cu.", "The forces are those of the antiferromagnetic state that was calculated, at 0 K. Heat that the spins carry is left out, and so is their scattering of phonons. That scattering would lower the lattice's part, above all where the spins are disordered. In our test at 300 K, MnF₂, MnO and MnTe, and NiO and Fe₂O₃ with a U, came out at 0.7 to 1.4 times their measured conductivities, but Cr₂O₃ at 3.4 times.", "The strongest bonds set the cubic forces' share, which says little of a loosely held atom.", "The carriers' medians are weighted by the heat that each mode carries, and that of the free path needn't be the product of the other two. These medians follow whichever modes still carry the heat, so more scattering can raise them.", "Branches are counted from the lowest at each wavevector.", "The phonons' mesh has 225 wavevectors, and a listed mode's share of the heat is that of all its equivalent wavevectors together. The modes nearest Γ also stand for the longer waves that the mesh misses, so their shares, and those of the lowest frequencies, depend on the mesh.", "Tunnelling between branches is in the conductivity, and is left out of the shares of the heat and of the medians.", "The grains' walls are taken to scatter every phonon. The values by axis within one grain have the bulk crystal's tunnelling.", "An element's sites are numbered in the order in which the structure lists them.", "The heat capacity and the diffusivity too are the vibrations' alone.", "Wavevectors q are in the reciprocal axes of the conventional cell.", "The remaining notes are on the crystal's structure and ground state.", "r²SCAN can choose the wrong magnetic order, or give one to a crystal that really has none."], "caution": "Some of these results are doubtful; see the notes after them.", "structure": {"cell": {"a": 8.331, "c": 5.28}, "sites": [["Ba", "4e", 0.1671, 0.6671, 0.4918], ["Cu", "2a", 0, 0, 0], ["Si", "4e", 0.3658, 0.8658, 0.0235], ["O", "2c", 0, 0.5, 0.8716], ["O", "4e", 0.3662, 0.8662, 0.72], ["O", "8f", 0.0788, 0.1974, 0.846]], "relaxed_in": "r²SCAN", "starting_structure": "a measured one from the Crystallography Open Database"}, "values": {"conductivity_W_per_m_K": 1.8, "conductivity_by_axis_W_per_m_K": {"a": 2.0, "b": 2.0, "c": 1.4}, "isotopically_pure_conductivity_W_per_m_K": 1.8, "conductivity_in_100_nm_grains_W_per_m_K": 1.4, "conductivity_by_axis_within_one_100_nm_grain_W_per_m_K": {"a": 1.6, "b": 1.6, "c": 1.0}, "frequency_below_which_heat_is_carried_in_100_nm_grains_cm-1": {"50%": 49, "90%": 246}, "percent_of_heat_by_the_lowest_three_branches_in_100_nm_grains": 59, "lattice_thermal_diffusivity_mm2_per_s": 0.92, "isochoric_heat_capacity_MJ_per_m3_K": 1.98, "heat_carriers": {"median_free_path_nm": 30, "median_speed_km_per_s": 2.4, "median_lifetime_ps": 10, "percent_of_heat_capacity_that_carries_half_the_heat": 0.32}, "frequency_below_which_heat_is_carried_cm-1": {"50%": 37, "90%": 194}, "percent_of_heat_by_frequency_cm-1": {"0 to 50": 64, "50 to 100": 15, "100 to 150": 6, "150 to 200": 5, "200 to 250": 3, "250 to 300": 1, "300 to 350": 1, "over 350": 5}, "percent_of_heat_by_branch": {"1": 23, "2": 32, "3": 16, "4": 4, "5": 1, "6": 1, "7 to 72": 23}, "modes_that_carry_the_most_heat": [{"branch": 2, "at": "q = (1/5, 0, 0)", "equivalent_wavevectors": 4, "frequency_cm-1": 27, "speed_km_per_s": 3.1, "lifetime_ps": 52, "percent_of_heat": 13.8}, {"branch": 3, "at": "q = (0, 0, 1/9)", "equivalent_wavevectors": 2, "frequency_cm-1": 36, "speed_km_per_s": 5.0, "lifetime_ps": 28, "percent_of_heat": 7.5}, {"branch": 2, "at": "q = (1/5, 0, 1/9)", "equivalent_wavevectors": 8, "frequency_cm-1": 34, "speed_km_per_s": 2.9, "lifetime_ps": 19, "percent_of_heat": 7.0}, {"branch": 1, "at": "q = (1/5, 0, 1/9)", "equivalent_wavevectors": 8, "frequency_cm-1": 29, "speed_km_per_s": 2.4, "lifetime_ps": 26, "percent_of_heat": 6.5}, {"branch": 3, "at": "q = (1/5, 0, 0)", "equivalent_wavevectors": 4, "frequency_cm-1": 44, "speed_km_per_s": 4.5, "lifetime_ps": 10, "percent_of_heat": 5.7}, {"branch": 1, "at": "q = (1/5, 0, 0)", "equivalent_wavevectors": 4, "frequency_cm-1": 23, "speed_km_per_s": 2.9, "lifetime_ps": 17, "percent_of_heat": 3.8}, {"branch": 1, "at": "q = (1/5, 1/5, 1/9)", "equivalent_wavevectors": 8, "frequency_cm-1": 37, "speed_km_per_s": 2.4, "lifetime_ps": 12, "percent_of_heat": 2.7}, {"branch": 1, "at": "q = (1/5, 1/5, 0)", "equivalent_wavevectors": 4, "frequency_cm-1": 33, "speed_km_per_s": 2.4, "lifetime_ps": 17, "percent_of_heat": 2.2}], "heat_capacity_weighted_anharmonic_linewidth_percent_of_frequency": 4.0, "cubic_forces_at_classical_thermal_displacements_percent_of_harmonic": 15, "four_phonon_percent_of_heat_carrying_phonons_scattering": 10, "tunnelling_percent_of_conductivity": 20}, "ground_state": {"method": "r²SCAN", "program": "dft", "energy_above_hull_meV_per_atom": 25, "magnetic_order": "antiferromagnetic"}, "notes_on_the_results": {"notes": ["The conductivity would be 10% higher without four-phonon scattering, and unchanged in the relaxation-time approximation.", "Our own correction for the longest sound waves, which phono3py's mesh samples poorly, gives 18% of the conductivity.", "Tunnelling isn't calculated again for the mean values without four-phonon scattering, with one isotope of each element and in grains, but is held at 0.37 W/(m K).", "By the fitted force constants, the lowest optical mode at Γ is 58 cm⁻¹, moving the atoms mostly perpendicular to c, with 96% of its kinetic energy on Ba; and the lowest mode of the waves that double the cell, at X, is 53 cm⁻¹, moving the atoms mostly along c, with 60% of its kinetic energy on Ba, 21% on O (13% on O3) and 11% on Cu.", "At 300 K its phonons are strongly damped. Heat then also shifts their frequencies, which is left out, and can change the value by a third or more.", "A separate calculation of its harmonic spectrum, by frozen waves, found no imaginary mode at its own wavevectors.", "The remaining notes are on the crystal's structure and ground state.", "Without a U, the gap in r²SCAN of a compound with moments on an open d shell can be several times too narrow."]}, "run_times": {"this_property": ["Drawing of randomly displaced supercells: 2 s on 4 vCPUs (Intel Xeon).", "r²SCAN single point, 62 runs (spin-polarised): from 25 s (96 atoms, 4 k-points) to 2.1 min (120 atoms, 12 k-points) on 16 vCPUs (AMD EPYC), summing to 47 min.", "PBEsol+U single point, 4 runs (24 atoms, spin-polarised): from 11 s (16 k-points, light settings) to 24 s (24 k-points) on 4 vCPUs (AMD EPYC), summing to 64 s.", "PBEsol+U single point (24 atoms, 175 k-points, spin-polarised): 25 s on 16 vCPUs (AMD EPYC).", "PBEsol+U search for the lowest filling of the orbitals, 2 runs (24 atoms, 8 k-points, spin-polarised, light settings): 12 to 16 s each on 4 vCPUs (AMD EPYC).", "PBEsol+U relaxation (24 atoms, 24 k-points, spin-polarised, 6 steps): 19 s on 16 vCPUs (AMD EPYC).", "PBEsol+U single point with band energies, 2 runs (24 atoms, 175 k-points, spin-polarised): 29 s (bands at 43 k-points) and 90 s (bands at 40 k-points) on 16 vCPUs (AMD EPYC).", "PBEsol+U DFPT permittivity and Born charges with their ground state (24 atoms, 54 k-points, 96-point k-mesh for the field's response in a reduced basis, spin-polarised): 4.7 min on 16 vCPUs (AMD EPYC).", "phono3py and FourPhonon, phonon Boltzmann transport with three-phonon scattering and randomly sampled four-phonon processes, after a fit of force constants to given forces (24 atoms, 225 three-phonon q-points): 2.9 min on 16 vCPUs (AMD EPYC).", "Together these used 15 vCPU-hours."]}}